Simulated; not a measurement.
{"formula": "Sc3GaO6", "space_group": "R-3", "property": "Seebeck coefficient against doping and temperature", "of": {"carriers": "holes"}, "method": {"name": "Boltzmann equation at a constant relaxation time, on r²SCAN's bands with spin–orbit coupling", "program": "The DFT code and BoltzTraP2 26.3.1"}, "notes": ["BoltzTraP2 interpolated the bands from 227 k-points that symmetry leaves distinct, and misses further points near the edges by about 1 meV.", "Each mass is that of one parabolic band with as many holes and the same conductivity or Seebeck coefficient.", "The values without an axis are for grains of all orientations side by side.", "While one sign of carrier conducts, the coefficient depends on how the relaxation time changes with energy, and not on its length. The second set of values has scattering in proportion to the density of states, which in doped crystals missed measurements by more, nearly always falling short, and sometimes had the wrong sign.", "Doping only moves the Fermi level in the static crystal's bands, which is crude at 10²¹ per cm³. Phonon drag and polarons are left out, and whether the crystal can be so doped or so heated isn't calculated.", "The remaining notes are on the crystal's structure and ground state.", "The gap in r²SCAN is typically 20 to 30% too narrow, by our tests."], "caution": "Some of these results are doubtful; see the notes after them.", "values": {"net_doping_per_cm3": [1e+18, 1e+19, 1e+20, 1e+21], "seebeck_coefficient_microvolt_per_K": {"300 K": [734, 536, 339, 156], "600 K": [816, 617, 419, 225], "900 K": [856, 657, 459, 262]}, "seebeck_coefficient_with_scattering_by_density_of_states_microvolt_per_K": {"300 K": [670, 472, 277, 107], "600 K": [775, 577, 379, 191], "900 K": [824, 626, 427, 233]}, "seebeck_coefficient_by_axis_microvolt_per_K": {"a": {"300 K": [741, 543, 346, 164], "600 K": [820, 622, 424, 229], "900 K": [856, 658, 460, 262]}, "c": {"300 K": [715, 517, 320, 133], "600 K": [799, 601, 403, 210], "900 K": [852, 654, 456, 261]}}, "conductivity_over_relaxation_time_1e18_per_ohm_m_s": {"300 K": [0.0078, 0.078, 0.76, 6.6], "600 K": [0.0054, 0.054, 0.54, 5.0], "900 K": [0.0043, 0.043, 0.42, 4.1]}, "conductivity_over_relaxation_time_by_axis_1e18_per_ohm_m_s": {"a": {"300 K": [0.0086, 0.086, 0.84, 7.5], "600 K": [0.0063, 0.063, 0.62, 5.9], "900 K": [0.005, 0.05, 0.5, 4.8]}, "c": {"300 K": [0.0062, 0.062, 0.61, 4.8], "600 K": [0.0037, 0.037, 0.36, 3.3], "900 K": [0.0028, 0.028, 0.27, 2.6]}}, "fermi_level_below_the_valence_band_top_eV": {"300 K": [-0.16, -0.1, -0.04, 0.03], "600 K": [-0.38, -0.26, -0.14, -0.02], "900 K": [-0.62, -0.45, -0.27, -0.08]}, "conductivity_mass_in_electron_masses": {"300 K": [3.6, 3.6, 3.7, 4.3], "600 K": [5.2, 5.2, 5.2, 5.6], "900 K": [6.6, 6.6, 6.6, 6.9]}, "seebeck_mass_in_electron_masses": {"300 K": [6.5, 6.5, 6.5, 6.5], "600 K": [6.1, 6.1, 6.1, 5.9], "900 K": [5.5, 5.5, 5.5, 5.4]}, "highest_power_factor_over_relaxation_time_1e10_W_per_m_K2_s": {"300 K": 16, "600 K": 25, "900 K": 28}, "doping_at_that_power_factor_per_cm3": {"300 K": 9e+20, "600 K": 1e+21, "900 K": 1e+21}, "seebeck_coefficient_at_that_power_factor_microvolt_per_K": {"300 K": 167, "600 K": 225, "900 K": 262}, "gap_of_these_bands_eV": 4.96}, "structure": {"cell": {"a": 8.773, "c": 10.228}, "sites": [["Sc", "18f", 0.0421, 0.2673, 0.2057], ["Ga", "3a", 0, 0, 0], ["Ga", "3b", 0, 0, 0.5], ["O", "18f", 0.0253, 0.2077, 0.4006], ["O", "18f", 0.0272, 0.1867, 0.8791]], "relaxed_in": "r²SCAN", "starting_structure": "a calculated one from the Alexandria database"}, "ground_state": {"method": "r²SCAN", "program": "dft", "energy_above_hull_meV_per_atom": 11, "magnetic_order": "none"}, "notes_on_the_results": {"notes": ["The bands have a gap of 4.96 eV, against a gap of 4.96 eV without spin–orbit coupling.", "Within 0.3 eV of their top, the valence bands have maxima at the zone-boundary point k = (0.5, 0.5, 0) (3 valleys), at the zone-boundary point k = (0, 1, 0.5) (one valley, 0.08 eV lower), at Γ (one valley, 0.12 eV lower), at a point near k = (0.18, 0.78, 0.3) (6 valleys, 0.23 eV lower) and further off at other points. Here k is in the reciprocal axes of the conventional cell. Valleys with a barrier of under 15 meV between them count as one.", "The highest power factor is sought among the dopings of 10¹⁷ to 10²¹ per cm³ that give the coefficient the carriers' own sign, and leave the Fermi level within 0.5 eV of the gap. At 600 and 900 K it is still rising at one of those limits.", "The remaining notes are on the crystal's structure and ground state.", "Learned potentials relaxed some other structures of this formula and put them higher, and DFT didn't calculate them, so one may still be lower."], "on_the_method": {"known_error": "In our only tests with gaps over 1 eV in r²SCAN, on three oxides and TiCoSb, whose gaps reach 2.2 eV, it fell short of all 14 measured coefficients, typically by a third."}}, "run_times": {"this_property": ["r²SCAN+SOC single point with band energies, 3 runs (20 atoms, 54 k-points): from 16 s (bands at 35 k-points) to 42 s (bands at 116 k-points) on 16 vCPUs (AMD EPYC), summing to 98 s.", "BoltzTraP2, band interpolation and Boltzmann transport (20 atoms, 25 bands, 227 irreducible k-points): 4 s on 4 vCPUs (AMD EPYC).", "BoltzTraP2, band interpolation and search for valleys (20 atoms, 25 bands, 227 irreducible k-points): 2 s on 4 vCPUs (AMD EPYC).", "Together these used 27 vCPU-minutes."]}}